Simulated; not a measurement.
{"formula": "Mg2Mo3O8", "space_group": "P6_3mc", "property": "barrier to an ion's migration", "of": {"ion": "Mg", "charge": 2, "mechanism": "vacancy", "path": "the easiest that leads in all three directions"}, "method": {"name": "r²SCAN+U (U = 2.7 eV on Mo) in a supercell, on paths from nudged elastic bands in the learned potential PET-MAD", "program": "The DFT code, with UPET 0.3.1 and ASE 3.30 for the paths", "known_error": "For doubly charged ions in crystals without moments we have compared only four barriers with measurements, which plain r²SCAN missed by 0.1 to 0.3 eV, three of them too low."}, "notes": ["The barrier is the least energy, above the lowest form of one isolated vacancy, at which the hops that were found join into one network in three directions. The energy to make the vacancy, its binding to other defects, and zero-point motion are left out.", "The supercell has 78 atoms and repeats every 9.9 Å, with the crystal's lattice held. The vacancy is made by removing Mg²⁺, against a uniform background charge, so no polaron goes with it.", "The potential's own values and the size corrections come from structures that the learned potential PET-MAD relaxed and DFT didn't. The potential was trained on r²SCAN, and has no notion of charge.", "Each energy has its own size correction, for the strain between the defect and its periodic copies, which the potential finds in a cell of 234 atoms. By a sum over point charges, the charge's interaction with its copies makes the barrier too high by about 1.5 eV divided by the static permittivity, which wasn't calculated.", "An element's sites are numbered in the order in which the structure lists them.", "Fixed settings of the search for hops, unless a run says otherwise: BFGS relaxes the defect's forms to 0.015 eV/Å or for 150 steps, whichever comes first. A band starts with 5 to 9 images between its ends, and has springs of 1 eV/Å² and the improved tangent. FIRE moves it to 0.3 eV/Å or for 25 steps, and then, with its top image climbing and looser limits for the others, to 0.04 eV/Å or for 80 steps. A band that passes a resting place is split there. A top image that hasn't settled is then moved on its own, by BFGS. A hop is given up if its ends relax to other places, if over 0.12 eV/Å is left on its top image, or if an atom jumps over 2.2 Å between images. In a larger cell BFGS relaxes each form and saddle to 0.01 eV/Å or for 110 steps, with a saddle kept from moving along its band. Any band still running 120 minutes into the search is stopped, and so is any relaxation at 180 minutes.", "Fixed settings of DFT's correction of a hop: it takes up to 10 quasi-Newton steps, which start from the potential's force constants and move no atom over 0.2 Å. They end once the next is predicted to change the energy by under 0.02 eV, or 0.06 after the last that is allowed, and that change is added. A saddle whose first forces reach 0.15 eV/Å (rms) is also tested by a step off it, if any step is left.", "The remaining notes are on the crystal's structure and ground state.", "In our tests on oxides, the gap in r²SCAN with a U missed measured ones by 0.5 eV on average, and was about as often too wide as too narrow.", "A U works against bonds between atoms of Mo or W, and favours moments in their place: in our tests with r²SCAN, it removed the pairs of MoO₂'s measured structure, and took the real La₂Mo₂O₇ from 9 to 67 meV per atom above the hull. This crystal has such bonds, so its energy above the hull is probably too high."], "caution": "Some of these results are doubtful; see the notes after them.", "structure": {"cell": {"a": 5.764, "c": 9.91}, "sites": [["Mg", "2b", "1/3", "2/3", 0], ["Mg", "2b", "1/3", "2/3", 0.4347], ["Mo", "6c", 0.1456, 0.8544, 0.6964], ["O", "2a", 0, 0, 0.0532], ["O", "2b", "1/3", "2/3", 0.8021], ["O", "6c", 0.1677, 0.8323, 0.3128], ["O", "6c", 0.4873, 0.5127, 0.5801]], "relaxed_in": "r²SCAN+U (U = 2.7 eV on Mo)", "starting_structure": "a measured one from the Crystallography Open Database"}, "values": {"barrier_in_all_three_directions_eV": 2.34, "hops_calculated_in_DFT": [{"between": "Mg1 and Mg2", "length_Å": 4.31, "direction": "along c", "saddle_above_the_lowest_form_eV": 2.34}], "neighbours_of_the_moving_ion": {"at_the_limiting_saddle": "3 O at 1.85 Å", "nearest_other_atom_there": "O at 2.67 Å", "nearest_O_there_had_they_not_moved": "1.66 Å", "nearest_O_when_it_is_on_its_lattice_site": "6 at 2.05 to 2.11 Å"}, "size_correction_in_the_barrier_eV": -0.09, "by_the_learned_potential_alone": {"barrier_in_all_three_directions_eV": 2.25, "energies_along_the_limiting_hop_without_size_correction_eV": [0.0, 0.8, 1.94, 2.34, 1.61, 1.28, 1.41, 1.27, 0.77, 0.42], "limiting_hop_bows_by_Å": 0.0}}, "ground_state": {"method": "r²SCAN+U", "program": "dft", "energy_above_hull_meV_per_atom": 68, "magnetic_order": "none"}, "notes_on_the_results": {"notes": ["As the potential relaxes it, without DFT, the vacancy is lowest at Mg1. It is 0.43 eV higher at Mg2.", "The path also needs 1 other kind of hop, with a lower saddle, which this calculation left to the potential.", "In the potential, and before any correction for the cell's size, the limiting hop has a resting place on the way, 1.07 eV below the saddle.", "On the potential's vacancy and saddle, r²SCAN+U found forces of 0.35 eV/Å (rms). Relaxing them in r²SCAN+U moved atoms by up to 0.04 Å. That took 1 step for the vacancy and 2 steps for the saddle.", "The easiest path, which crosses the crystal in the ab plane, takes 1.23 eV, by a calculation that rests partly on structures which only the potential relaxed.", "In the supercell the potential has 1.32 eV for the saddle that limits its own easiest path, and on the same structures, with no atom moved, a second potential, PET-OMat, has 1.45 eV.", "The search follows a limited number of forms and hops, and can miss a lower path. Of 5 candidate hops, 2 were followed to a saddle."]}, "run_times": {"this_property": ["The learned potential PET-MAD, relaxations and nudged elastic bands for a vacancy's hops (77 atoms, at least 2 paths, minima and saddles relaxed again with 233 atoms): 4.8 min on 16 vCPUs (Intel Xeon).", "The learned potential PET-MAD, finite-difference Hessian to precondition DFT's steps, 2 runs (77 atoms): 50 to 56 s each on 4 vCPUs (AMD EPYC).", "r²SCAN+U single point, 6 runs (77 atoms, 1 k-point, charged cell): 14 to 21 s each on 4 vCPUs (AMD EPYC), summing to 1.8 min.", "Together these used 91 vCPU-minutes."]}}